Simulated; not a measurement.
{"formula": "NaCd6F12", "space_group": "R-3", "property": "plasma frequency and Fermi velocity", "method": {"name": "r²SCAN", "program": "The DFT code and BoltzTraP2 26.3.1", "known_error": "In our tests on 28 metals, its plasma frequencies missed the measured ones by 13% in the median and were mostly too high, most of all in the magnets Fe and FeSn, at 1.7 and 2.6 times the measured."}, "notes": ["BoltzTraP2 interpolated the bands from 172 irreducible k-points. The sums over the Fermi surface are at 300 K, without spin–orbit coupling. The plasma frequency is Drude's, unscreened. All electrons are taken to have one mean free path λ, which isn't calculated. Correlations that make electrons heavier are left out."], "caution": "The crystal's structure or ground state is in some doubt; see the notes after the results.", "values": {"plasma_frequency_eV": 2.45, "rms_fermi_velocity_1e5_m_per_s": 6.71, "resistivity_times_mean_free_path_1e-16_ohm_m2": 57.0, "lowest_plasma_frequency_eV": 2.39, "highest_plasma_frequency_eV": 2.48, "resistivity_times_mean_free_path_along_best_axis_1e-16_ohm_m2": 56.0, "resistivity_times_mean_free_path_along_worst_axis_1e-16_ohm_m2": 59.3}, "structure": {"cell": {"a": 10.121, "c": 9.224}, "sites": [["Na", "3a", 0, 0, 0], ["Cd", "18f", 0.0513, 0.2599, 0.655], ["F", "18f", 0.0384, 0.2177, 0.3958], ["F", "18f", 0.0402, 0.2188, 0.8941]], "relaxed_in": "r²SCAN", "starting_structure": "a calculated one from the Alexandria database"}, "ground_state": {"method": "r²SCAN", "program": "dft", "energy_above_hull_meV_per_atom": 52, "magnetic_order": "none"}, "notes_on_the_results": {"notes": ["The plasma frequency is 2.48 eV in the ab plane and 2.39 along c, with a root mean square of 2.45. On their own k-mesh, these sums have 0.073 states per eV and atom at the Fermi level.", "The resistivity times λ is 56.0 × 10⁻¹⁶ Ω m² in the ab plane and 59.3 along c, with a harmonic mean of 57.0.", "The remaining notes are on the crystal's structure and ground state.", "The ground state's Fermi level lies about 1.5 eV above a gap of about 3.7 eV, with 1 electron between them for every 19 atoms.", "In our runs, under 1% of the halogen-rich crystals that began from a measured structure were metals without moments. So the real crystal may distort, split its valences or take moments, and have a gap, though HSE06 seldom opened one in such a metal's own structure."]}, "run_times": {"this_property": ["r²SCAN single point with band energies, 3 runs (19 atoms, 160 k-points): from 15 s (bands at 60 k-points) to 68 s (bands at 320 k-points) on 16 vCPUs (Intel Xeon), summing to 1.8 min.", "BoltzTraP2, band interpolation and Boltzmann transport, 2 runs (19 atoms): 3 s (1 band, 60 irreducible k-points) and 3 s (2 bands, 172 irreducible k-points) on 4 vCPUs (AMD EPYC).", "Together these used 29 vCPU-minutes."]}}